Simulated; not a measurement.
{"formula": "Sr2Pd3In", "space_group": "P6_3/mmc", "property": "orbital make-up of the electronic states", "method": {"name": "r²SCAN, with Löwdin's projections of the states", "program": "our DFT code", "known_error": "In our tests on 61 crystals, our DFT code and VASP agreed within 0.05 eV on a centre and 1 point on a share nine times in ten, but another choice of orbitals often changes a share by 10 to 60% of itself, and typically moves a centre by 0.1 eV, or by 0.3 for an early metal's d and 0.7 for a metal's p."}, "notes": ["Our DFT code projects the states on free atoms' orbitals, made orthogonal by Löwdin's method, and our own script averages over energy, so counts and shares are approximate.", "A shell's centre is the mean energy of the middle 80% of its filled states, over all its element's atoms, and its marks are the means around their 10% and 90% points. Its count includes its share of the bonds, so a formally empty shell has one too.", "Energies are from the Fermi level, and states are counted down to −12 eV, or −17 for In 5s and In 5p. A shell may have gaps between its marks, so its centre is a mean and needn't be a level. Weight in a distant band can pull a mark far out, and the centre too.", "Densities of states are of both spins, and are converged to about 5%, except beside narrow peaks and in dips. Those at the Fermi level are averaged over about 0.1 eV, so beside a steep edge they take in its tail.", "The rest of the states lies in shells that aren't named, such as most elements' outer s, or in no orbital, as between the atoms. Most metals' empty p shells aren't projected on, so their neighbours' counts and shares take in part of that weight.", "The empty d shell of Sr is projected on for the shares, and not for the counts.", "The d shell of Sr is wide enough to take in part of the neighbours' states, so its weight at the Fermi level can be too high.", "These states are calculated without spin–orbit coupling, which would split In 5p."], "caution": "The crystal's structure or ground state is in some doubt; see the notes after the results.", "structure": {"cell": {"a": 5.848, "c": 8.87}, "sites": [["Sr", "4f", "1/3", "2/3", 0.0653], ["Pd", "6h", 0.8297, 0.6594, 0.25], ["In", "2a", 0, 0, 0]], "relaxed_in": "r²SCAN", "starting_structure": "a calculated one from the Alexandria database"}, "values": {"filled_shells": {"Pd 4d": {"electrons_per_atom": 9.5, "centre_eV": -2.88, "lower_mark_eV": -3.9, "upper_mark_eV": -1.8}, "In 5s": {"electrons_per_atom": 1.4, "centre_eV": -5.73, "lower_mark_eV": -7.2, "upper_mark_eV": -1.2}, "In 5p": {"electrons_per_atom": 2.4, "centre_eV": -2.59, "lower_mark_eV": -4.4, "upper_mark_eV": -0.3}}, "states_at_the_fermi_level_per_eV_per_atom": 0.49, "mean_states_per_eV_per_atom_in_ranges_from_the_fermi_level": {"−1.5 to 0 eV": 0.4, "−0.3 to 0 eV": 0.39, "0 to 0.3 eV": 0.61, "0 to 1.5 eV": 0.51}, "shares_at_the_fermi_level_percent": {"Sr 4d": 30, "In 5p": 27, "Pd 4d": 19, "In 5s": 2, "the rest": 22}, "states_at_the_fermi_level_per_eV_per_atom_of_its_element": {"Sr 4d": 0.44, "Pd 4d": 0.19, "In 5s": 0.057, "In 5p": 0.8}}, "ground_state": {"method": "r²SCAN", "program": "our DFT code", "energy_above_hull_meV_per_atom": 45, "magnetic_order": "none"}, "notes_on_the_results": {"notes": ["Within 1.5 eV of the Fermi level the density of states, per eV and atom and averaged over about 0.1 eV, is highest (0.74) at +0.50 eV. It stays above half of that from −0.18 to +0.72 eV. Within 1.5 eV of the Fermi level it is lowest (0.30) at −0.40 eV.", "The remaining notes are on the crystal's structure and ground state.", "Another structure of this formula, one from Alexandria in space group R-3m, lies 25 meV per atom below the crystal."]}, "run_times": {"this_property": ["Our DFT code, r²SCAN single point with density of states, 2 runs (12 atoms, 196 k-points, 1,352-point k-mesh for the density of states): 16 to 47 s each on 16 vCPUs.", "Of these, the runs added for the analysis of the shells (methods run: r²SCAN) used 4.3 vCPU-minutes.", "Of these, the runs added for the analysis of the Fermi level (methods run: r²SCAN) used 13 vCPU-minutes.", "A calculation may also rest on runs that weren't added for it."]}}